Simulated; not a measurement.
{"material": "amorphous Ta₀.₆Sc₀.₄O₂.₁ on 4H-SiC", "family": "amorphous insulators on GaN and silicon carbide", "design": {"channel": "4H-SiC", "host": "Ta", "guest": "Sc", "share": 0.4, "nitrogen": 0}, "what": "one periodic stack of amorphous Ta₀.₆Sc₀.₄O₂.₁ and 4H-SiC(0001), with two interfaces", "formula": "Sc12Ta18C120H24O75Si120", "method": "Quenched from the melt with the learned potential PET-MAD, and partly relaxed in r²SCAN with the channel's inner planes held. The barriers use this stack's line-up, HSE06 edges for the channel, and dielectric-dependent PBE0 edges for the vibrating glass. The channel is two mirrored halves, whose backs are capped with hydrogen and face each other across a gap.", "check_against_measurements": {"summary": "Barriers for holes were compared with 18 photoemission values from three groups, mostly of simple oxides on GaN. A change of insulator within one group's values was 0.63 eV off, against 1.03 eV for predicting no change, but among the metal oxides alone it was hardly better than predicting no change. Barriers for electrons failed the same check (1.6 eV off, no better than no change), and oxynitrides, the interface's own dipole and the other properties are unchecked.", "properties": {"barrier for holes": {"bar": "missed, with an error in a change of 0.63 eV, where 0.5 was allowed and predicting no change gives 1.03", "least_change_taken_as_resolved": "0.65 eV"}}, "failed": {"barrier for electrons": "an error in a change of 1.63 eV, against a bar of 0.50 and 1.60 for predicting no change"}}, "known_limit": "Against 12 measured cases on GaN and SiC, ten of this method's conduction edges were within about 0.8 eV, as often high as low. MgO's was about 3 eV too low, and that of an oxide of Al and Ti 1.5 eV too high. So a change in the barrier for electrons between insulators was no better than predicting none.", "caveats": ["By our own rule, a cell is partly crystallised if its cations' strongest Bragg peak is over half a perfect crystal's. Glassy ones have 0.15 to 0.4 of it, and some lie between.", "The hybrid's gaps of these glasses can miss those of real films by about 2 eV either way. Silica's is 9.9 eV against a measured 8.9 (Afanas'ev and Stesmans, 2000), and MgO's barriers on GaN are 2.3 eV for holes and 0.1 for electrons, against a measured 1.2 and 2.8 (Supardan and colleagues, 2019)."], "quench_ps": 13.8, "partly_crystallised": false, "strongest_bragg_peak_of_the_cations": 0.483, "barriers_ev": {"electrons": 0.301, "holes": 2.448}, "r2scan_gap_at_one_k_point_ev": 2.41, "largest_force_left_ev_angstrom": 0.061, "structure_from_learned_potential": {"lattice_angstrom": [[9.228, 5.328, 0.0], [-9.228, 5.328, 0.0], [0.0, 0.0, 44.869]], "sites_fractional": [["Si", 0.9967, 0.5011, 0.6109], ["Si", 0.1645, 0.8297, 0.6105], ["Si", 0.9985, 0.0003, 0.6106], ["Si", 0.163, 0.3314, 0.61], ["Si", 0.3298, 0.6641, 0.6112], ["Si", 0.3287, 0.1652, 0.6101], ["Si", 0.5002, 0.499, 0.6101], ["Si", 0.664, 0.8313, 0.6116], ["Si", 0.4956, 0.0008, 0.6113], ["Si", 0.6605, 0.3318, 0.6114], ["Si", 0.8319, 0.6662, 0.6107], ["Si", 0.8264, 0.1645, 0.6113], ["C", 0.1647, 0.6644, 0.5962], ["C", 0.3294, 0.9989, 0.5967], ["C", 0.1642, 0.166, 0.596], ["C", 0.3321, 0.4992, 0.5974], ["C", 0.4966, 0.8329, 0.598], ["C", 0.4958, 0.3311, 0.5964], ["C", 0.6649, 0.6658, 0.5963], ["C", 0.8307, 0.9993, 0.5974], ["C", 0.662, 0.1662, 0.5968], ["C", 0.8291, 0.4975, 0.5972], ["C", 0.9991, 0.8332, 0.5971], ["C", 0.9958, 0.3325, 0.5976], ["Si", 0.1665, 0.6663, 0.5546], ["Si", 0.3328, 0.9999, 0.5547], ["Si", 0.1663, 0.1664, 0.5544], ["Si", 0.3333, 0.5, 0.5548], ["Si", 0.4993, 0.8333, 0.5553], ["Si", 0.4994, 0.3329, 0.5545], ["Si", 0.6664, 0.6666, 0.5546], ["Si", 0.8328, 0.9998, 0.5551], ["Si", 0.6658, 0.1667, 0.5548], ["Si", 0.8324, 0.4992, 0.555], ["Si", 0.9998, 0.8334, 0.5549], ["Si", 0.999, 0.3331, 0.555], ["C", 0.1667, 0.5, 0.5407], ["C", 0.3333, 0.8333, 0.5407], ["C", 0.1667, 1.0, 0.5407], ["C", 0.3333, 0.3333, 0.5407], ["C", 0.5, 0.6667, 0.5407], ["C", 0.5, 0.1667, 0.5407], ["C", 0.6667, 0.5, 0.5407], ["C", 0.8333, 0.8333, 0.5407], ["C", 0.6667, 1.0, 0.5407], ["C", 0.8333, 0.3333, 0.5407], ["C", 0.0, 0.6667, 0.5407], ["C", 0.0, 0.1667, 0.5407], ["Si", 0.1667, 0.5, 0.4985], ["Si", 0.3333, 0.8333, 0.4985], ["Si", 0.1667, 1.0, 0.4985], ["Si", 0.3333, 0.3333, 0.4985], ["Si", 0.5, 0.6667, 0.4985], ["Si", 0.5, 0.1667, 0.4985], ["Si", 0.6667, 0.5, 0.4985], ["Si", 0.8333, 0.8333, 0.4985], ["Si", 0.6667, 1.0, 0.4985], ["Si", 0.8333, 0.3333, 0.4985], ["Si", 0.0, 0.6667, 0.4985], ["Si", 0.0, 0.1667, 0.4985], ["C", 0.1667, 0.6667, 0.4845], ["C", 0.3333, 0.0, 0.4845], ["C", 0.1667, 0.1667, 0.4845], ["C", 0.3333, 0.5, 0.4845], ["C", 0.5, 0.8333, 0.4845], ["C", 0.5, 0.3333, 0.4845], ["C", 0.6667, 0.6667, 0.4845], ["C", 0.8333, 0.0, 0.4845], ["C", 0.6667, 0.1667, 0.4845], ["C", 0.8333, 0.5, 0.4845], ["C", 0.0, 0.8333, 0.4845], ["C", 0.0, 0.3333, 0.4845], ["Si", 0.1667, 0.6667, 0.4424], ["Si", 0.3333, 0.0, 0.4424], ["Si", 0.1667, 0.1667, 0.4424], ["Si", 0.3333, 0.5, 0.4424], ["Si", 0.5, 0.8333, 0.4424], ["Si", 0.5, 0.3333, 0.4424], ["Si", 0.6667, 0.6667, 0.4424], ["Si", 0.8333, 0.0, 0.4424], ["Si", 0.6667, 0.1667, 0.4424], ["Si", 0.8333, 0.5, 0.4424], ["Si", 0.0, 0.8333, 0.4424], ["Si", 0.0, 0.3333, 0.4424], ["C", 1.0, 0.5, 0.4285], ["C", 0.1667, 0.8333, 0.4285], ["C", 0.0, 0.0, 0.4285], ["C", 0.1667, 0.3333, 0.4285], ["C", 0.3333, 0.6667, 0.4285], ["C", 0.3333, 0.1667, 0.4285], ["C", 0.5, 0.5, 0.4285], ["C", 0.6667, 0.8333, 0.4285], ["C", 0.5, 1.0, 0.4285], ["C", 0.6667, 0.3333, 0.4285], ["C", 0.8333, 0.6667, 0.4285], ["C", 0.8333, 0.1667, 0.4285], ["Si", 1.0, 0.5, 0.3863], ["Si", 0.1667, 0.8333, 0.3863], ["Si", 0.0, 0.0, 0.3863], ["Si", 0.1667, 0.3333, 0.3863], ["Si", 0.3333, 0.6667, 0.3863], ["Si", 0.3333, 0.1667, 0.3863], ["Si", 0.5, 0.5, 0.3863], ["Si", 0.6667, 0.8333, 0.3863], ["Si", 0.5, 1.0, 0.3863], ["Si", 0.6667, 0.3333, 0.3863], ["Si", 0.8333, 0.6667, 0.3863], ["Si", 0.8333, 0.1667, 0.3863], ["C", 0.1667, 0.6667, 0.3722], ["C", 0.3333, 0.0, 0.3722], ["C", 0.1667, 0.1667, 0.3722], ["C", 0.3333, 0.5, 0.3722], ["C", 0.5, 0.8333, 0.3722], ["C", 0.5, 0.3333, 0.3722], ["C", 0.6667, 0.6667, 0.3722], ["C", 0.8333, 0.0, 0.3722], ["C", 0.6667, 0.1667, 0.3722], ["C", 0.8333, 0.5, 0.3722], ["C", 0.0, 0.8333, 0.3722], ["C", 0.0, 0.3333, 0.3722], ["H", 0.1667, 0.6667, 0.3484], ["H", 0.3333, 0.0, 0.3484], ["H", 0.1667, 0.1667, 0.3484], ["H", 0.3333, 0.5, 0.3484], ["H", 0.5, 0.8333, 0.3484], ["H", 0.5, 0.3333, 0.3484], ["H", 0.6667, 0.6667, 0.3484], ["H", 0.8333, 0.0, 0.3484], ["H", 0.6667, 0.1667, 0.3484], ["H", 0.8333, 0.5, 0.3484], ["H", 0.0, 0.8333, 0.3484], ["H", 0.0, 0.3333, 0.3484], ["Si", 0.0025, 0.5068, 0.9999], ["Si", 0.1694, 0.8417, 0.9997], ["Si", 0.0052, 0.0066, 0.9996], ["Si", 0.1703, 0.3407, 0.0002], ["Si", 0.3385, 0.6715, 0.0002], ["Si", 0.3345, 0.1709, 0.0001], ["Si", 0.5047, 0.5074, 0.9991], ["Si", 0.6684, 0.8397, 0.9998], ["Si", 0.502, 0.005, 1.0], ["Si", 0.6687, 0.3382, 0.9993], ["Si", 0.8374, 0.6709, 0.0002], ["Si", 0.8336, 0.1707, 0.0001], ["C", 0.171, 0.6735, 0.0131], ["C", 0.335, 0.0045, 0.014], ["C", 0.1692, 0.1722, 0.0143], ["C", 0.3377, 0.5052, 0.014], ["C", 0.5023, 0.8379, 0.0144], ["C", 0.5012, 0.3384, 0.0132], ["C", 0.6705, 0.6727, 0.0135], ["C", 0.8364, 0.0043, 0.0135], ["C", 0.6684, 0.1715, 0.014], ["C", 0.8355, 0.504, 0.0143], ["C", 0.0024, 0.8385, 0.0139], ["C", 0.001, 0.3385, 0.0136], ["Si", 0.1676, 0.6681, 0.0558], ["Si", 0.3334, 0.0005, 0.056], ["Si", 0.1671, 0.1675, 0.0561], ["Si", 0.3344, 0.5008, 0.056], ["Si", 0.5004, 0.834, 0.0561], ["Si", 0.5, 0.3343, 0.0557], ["Si", 0.6672, 0.6676, 0.0558], ["Si", 0.8338, 0.0005, 0.0558], ["Si", 0.6671, 0.1676, 0.0559], ["Si", 0.8336, 0.5003, 0.0561], ["Si", 0.0004, 0.8342, 0.056], ["Si", 0.9997, 0.3342, 0.0559], ["C", 0.1667, 0.5, 0.07], ["C", 0.3333, 0.8333, 0.07], ["C", 0.1667, 1.0, 0.07], ["C", 0.3333, 0.3333, 0.07], ["C", 0.5, 0.6667, 0.07], ["C", 0.5, 0.1667, 0.07], ["C", 0.6667, 0.5, 0.07], ["C", 0.8333, 0.8333, 0.07], ["C", 0.6667, 1.0, 0.07], ["C", 0.8333, 0.3333, 0.07], ["C", 0.0, 0.6667, 0.07], ["C", 0.0, 0.1667, 0.07], ["Si", 0.1667, 0.5, 0.1122], ["Si", 0.3333, 0.8333, 0.1122], ["Si", 0.1667, 1.0, 0.1122], ["Si", 0.3333, 0.3333, 0.1122], ["Si", 0.5, 0.6667, 0.1122], ["Si", 0.5, 0.1667, 0.1122], ["Si", 0.6667, 0.5, 0.1122], ["Si", 0.8333, 0.8333, 0.1122], ["Si", 0.6667, 1.0, 0.1122], ["Si", 0.8333, 0.3333, 0.1122], ["Si", 0.0, 0.6667, 0.1122], ["Si", 0.0, 0.1667, 0.1122], ["C", 0.1667, 0.6667, 0.1263], ["C", 0.3333, 0.0, 0.1263], ["C", 0.1667, 0.1667, 0.1263], ["C", 0.3333, 0.5, 0.1263], ["C", 0.5, 0.8333, 0.1263], ["C", 0.5, 0.3333, 0.1263], ["C", 0.6667, 0.6667, 0.1263], ["C", 0.8333, 0.0, 0.1263], ["C", 0.6667, 0.1667, 0.1263], ["C", 0.8333, 0.5, 0.1263], ["C", 0.0, 0.8333, 0.1263], ["C", 0.0, 0.3333, 0.1263], ["Si", 0.1667, 0.6667, 0.1684], ["Si", 0.3333, 0.0, 0.1684], ["Si", 0.1667, 0.1667, 0.1684], ["Si", 0.3333, 0.5, 0.1684], ["Si", 0.5, 0.8333, 0.1684], ["Si", 0.5, 0.3333, 0.1684], ["Si", 0.6667, 0.6667, 0.1684], ["Si", 0.8333, 0.0, 0.1684], ["Si", 0.6667, 0.1667, 0.1684], ["Si", 0.8333, 0.5, 0.1684], ["Si", 0.0, 0.8333, 0.1684], ["Si", 0.0, 0.3333, 0.1684], ["C", 1.0, 0.5, 0.1823], ["C", 0.1667, 0.8333, 0.1823], ["C", 0.0, 0.0, 0.1823], ["C", 0.1667, 0.3333, 0.1823], ["C", 0.3333, 0.6667, 0.1823], ["C", 0.3333, 0.1667, 0.1823], ["C", 0.5, 0.5, 0.1823], ["C", 0.6667, 0.8333, 0.1823], ["C", 0.5, 1.0, 0.1823], ["C", 0.6667, 0.3333, 0.1823], ["C", 0.8333, 0.6667, 0.1823], ["C", 0.8333, 0.1667, 0.1823], ["Si", 1.0, 0.5, 0.2245], ["Si", 0.1667, 0.8333, 0.2245], ["Si", 0.0, 0.0, 0.2245], ["Si", 0.1667, 0.3333, 0.2245], ["Si", 0.3333, 0.6667, 0.2245], ["Si", 0.3333, 0.1667, 0.2245], ["Si", 0.5, 0.5, 0.2245], ["Si", 0.6667, 0.8333, 0.2245], ["Si", 0.5, 1.0, 0.2245], ["Si", 0.6667, 0.3333, 0.2245], ["Si", 0.8333, 0.6667, 0.2245], ["Si", 0.8333, 0.1667, 0.2245], ["C", 0.1667, 0.6667, 0.2385], ["C", 0.3333, 0.0, 0.2385], ["C", 0.1667, 0.1667, 0.2385], ["C", 0.3333, 0.5, 0.2385], ["C", 0.5, 0.8333, 0.2385], ["C", 0.5, 0.3333, 0.2385], ["C", 0.6667, 0.6667, 0.2385], ["C", 0.8333, 0.0, 0.2385], ["C", 0.6667, 0.1667, 0.2385], ["C", 0.8333, 0.5, 0.2385], ["C", 0.0, 0.8333, 0.2385], ["C", 0.0, 0.3333, 0.2385], ["H", 0.1667, 0.6667, 0.2624], ["H", 0.3333, 0.0, 0.2624], ["H", 0.1667, 0.1667, 0.2624], ["H", 0.3333, 0.5, 0.2624], ["H", 0.5, 0.8333, 0.2624], ["H", 0.5, 0.3333, 0.2624], ["H", 0.6667, 0.6667, 0.2624], ["H", 0.8333, 0.0, 0.2624], ["H", 0.6667, 0.1667, 0.2624], ["H", 0.8333, 0.5, 0.2624], ["H", 0.0, 0.8333, 0.2624], ["H", 0.0, 0.3333, 0.2624], ["O", 0.0126, 0.0189, 0.6471], ["O", 0.0586, 0.8632, 0.8106], ["O", 0.0096, 0.3191, 0.9063], ["Ta", 0.4913, 0.3399, 0.6767], ["O", 0.2479, 0.4957, 0.8001], ["O", 0.864, 0.7257, 0.8643], ["Sc", 0.1288, 0.4848, 0.8345], ["O", 0.5029, 0.8366, 0.9127], ["O", 0.0024, 0.5378, 0.861], ["Ta", 0.1988, 0.0324, 0.9329], ["O", 0.6788, 0.2873, 0.7914], ["Ta", 0.705, 0.694, 0.834], ["O", 0.0126, 0.031, 0.8607], ["O", 0.2778, 0.6429, 0.8629], ["Ta", 0.5561, 0.107, 0.8167], ["O", 0.9447, 0.4291, 0.7589], ["O", 0.8254, 0.7667, 0.7102], ["O", 0.6255, 0.9927, 0.6989], ["O", 0.6423, 0.0072, 0.7993], ["Sc", 0.1811, 0.8283, 0.7862], ["O", 0.9936, 0.1744, 0.7002], ["O", 0.6619, 0.8188, 0.6474], ["O", 0.011, 0.5318, 0.9635], ["O", 0.3799, 0.5306, 0.9092], ["O", 0.8195, 0.1326, 0.7503], ["O", 0.1722, 0.6932, 0.9135], ["Ta", 0.8435, 0.8572, 0.8941], ["O", 0.6678, 0.3494, 0.9635], ["Ta", 0.8311, 0.4742, 0.7847], ["O", 0.106, 0.4838, 0.703], ["O", 0.5066, 0.008, 0.9642], ["O", 0.3684, 0.0177, 0.8006], ["O", 0.8094, 0.2948, 0.703], ["O", 0.5121, 0.4938, 0.6469], ["O", 0.7681, 0.5594, 0.7586], ["O", 0.846, 0.6646, 0.9636], ["Ta", 0.7431, 0.9502, 0.7694], ["O", 0.1667, 0.346, 0.9644], ["Sc", 0.3118, 0.9767, 0.6762], ["Sc", 0.1851, 0.5187, 0.8996], ["O", 0.8313, 0.1602, 0.9633], ["O", 0.8036, 0.1593, 0.6473], ["O", 0.0068, 0.521, 0.6473], ["O", 0.3565, 0.6685, 0.9635], ["O", 0.4787, 0.0041, 0.8548], ["O", 0.3131, 0.2996, 0.6935], ["O", 0.1742, 0.8501, 0.858], ["O", 0.526, 0.5409, 0.8422], ["O", 0.3233, 0.1666, 0.6475], ["O", 0.938, 0.2588, 0.8411], ["Ta", 0.0033, 0.6914, 0.8428], ["O", 0.5969, 0.505, 0.7013], ["O", 0.6548, 0.8422, 0.963], ["O", 0.1262, 0.3089, 0.7492], ["Ta", 0.5008, 0.6871, 0.9359], ["O", 0.3141, 0.6493, 0.6484], ["Sc", 0.6986, 0.6887, 0.6711], ["Ta", 0.1654, 0.6288, 0.6744], ["O", 0.0533, 0.6146, 0.8049], ["O", 0.1595, 0.1618, 0.9134], ["O", 0.4955, 0.1745, 0.6935], ["O", 0.7124, 0.8339, 0.8614], ["O", 0.8325, 0.6687, 0.6466], ["O", 0.6386, 0.3246, 0.6481], ["O", 0.8043, 0.585, 0.8186], ["Ta", 0.518, 0.1909, 0.8819], ["O", 0.1913, 0.3613, 0.8641], ["O", 0.2177, 0.2007, 0.8026], ["O", 0.9316, 0.9682, 0.7583], ["O", 0.5369, 0.365, 0.9001], ["O", 0.1573, 0.3197, 0.6464], ["Ta", 0.2653, 0.3598, 0.7784], ["O", 0.1753, 0.8211, 0.6468], ["O", 0.0222, 0.0217, 0.963], ["O", 0.3505, 0.2005, 0.8598], ["Sc", 0.6242, 0.6056, 0.7417], ["O", 0.012, 0.8567, 0.9153], ["Ta", 0.0078, 0.6689, 0.9361], ["Sc", 0.0153, 0.1935, 0.941], ["O", 0.2459, 0.7937, 0.6985], ["O", 0.0843, 0.811, 0.7481], ["Sc", 0.6516, 0.034, 0.9355], ["Sc", 0.3345, 0.8359, 0.8819], ["Ta", 0.6658, 0.1439, 0.6778], ["O", 0.5231, 0.531, 0.9622], ["O", 0.1408, 0.012, 0.699], ["Sc", 0.1841, 0.0531, 0.8351], ["O", 0.1574, 0.8518, 0.9625], ["O", 0.3225, 0.1558, 0.9635], ["O", 0.8546, 0.5504, 0.913], ["O", 0.6908, 0.71, 0.916], ["Sc", 0.6697, 0.489, 0.9356], ["Ta", 0.0009, 0.1994, 0.8725], ["Ta", 0.9977, 0.8967, 0.728], ["O", 0.4894, 0.0126, 0.6479], ["Sc", 0.3989, 0.4016, 0.874], ["O", 0.6237, 0.8013, 0.7455], ["Ta", 0.1262, 0.1741, 0.6749], ["Ta", 0.9587, 0.3088, 0.7283], ["O", 0.6272, 0.2647, 0.8463], ["O", 0.8575, 0.0376, 0.9057], ["O", 0.6441, 0.1662, 0.9058], ["O", 0.7218, 0.7963, 0.7994], ["O", 0.4514, 0.4562, 0.762], ["O", 0.3373, 0.0259, 0.9065]]}, "structure_after_r2scan": {"lattice_angstrom": [[9.228, 5.328, 0.0], [-9.228, 5.328, 0.0], [0.0, 0.0, 44.869]], "sites_fractional": [["Si", 0.9969, 0.4999, 0.6108], ["Si", 0.1647, 0.8285, 0.6104], ["Si", 0.9988, 0.9988, 0.6104], ["Si", 0.163, 0.3297, 0.6101], ["Si", 0.3301, 0.6624, 0.611], ["Si", 0.3289, 0.1638, 0.61], ["Si", 0.5006, 0.4976, 0.6101], ["Si", 0.6647, 0.8297, 0.6118], ["Si", 0.4961, 0.9994, 0.6111], ["Si", 0.6612, 0.3303, 0.6112], ["Si", 0.8321, 0.6651, 0.6106], ["Si", 0.8265, 0.163, 0.6113], ["C", 0.1651, 0.6632, 0.5963], ["C", 0.3299, 0.9978, 0.5968], ["C", 0.1645, 0.165, 0.596], ["C", 0.3322, 0.4975, 0.5975], ["C", 0.4971, 0.8315, 0.5982], ["C", 0.4963, 0.33, 0.5965], ["C", 0.665, 0.6645, 0.5963], ["C", 0.8309, 0.9981, 0.5975], ["C", 0.6625, 0.165, 0.5967], ["C", 0.8296, 0.4967, 0.5973], ["C", 0.9992, 0.8319, 0.5971], ["C", 0.9961, 0.3314, 0.5978], ["Si", 0.1665, 0.666, 0.5545], ["Si", 0.3327, 0.9997, 0.5547], ["Si", 0.1663, 0.1663, 0.5543], ["Si", 0.3333, 0.4997, 0.5548], ["Si", 0.4994, 0.833, 0.5553], ["Si", 0.4994, 0.3326, 0.5545], ["Si", 0.6664, 0.6663, 0.5547], ["Si", 0.8327, 0.9995, 0.5551], ["Si", 0.6658, 0.1664, 0.5548], ["Si", 0.8324, 0.499, 0.5549], ["Si", 0.9999, 0.8331, 0.5548], ["Si", 0.999, 0.3328, 0.5551], ["C", 0.1667, 0.5, 0.5407], ["C", 0.3333, 0.8333, 0.5407], ["C", 0.1667, 1.0, 0.5407], ["C", 0.3333, 0.3333, 0.5407], ["C", 0.5, 0.6667, 0.5407], ["C", 0.5, 0.1667, 0.5407], ["C", 0.6667, 0.5, 0.5407], ["C", 0.8333, 0.8333, 0.5407], ["C", 0.6667, 1.0, 0.5407], ["C", 0.8333, 0.3333, 0.5407], ["C", 0.0, 0.6667, 0.5407], ["C", 0.0, 0.1667, 0.5407], ["Si", 0.1667, 0.5, 0.4985], ["Si", 0.3333, 0.8333, 0.4985], ["Si", 0.1667, 1.0, 0.4985], ["Si", 0.3333, 0.3333, 0.4985], ["Si", 0.5, 0.6667, 0.4985], ["Si", 0.5, 0.1667, 0.4985], ["Si", 0.6667, 0.5, 0.4985], ["Si", 0.8333, 0.8333, 0.4985], ["Si", 0.6667, 1.0, 0.4985], ["Si", 0.8333, 0.3333, 0.4985], ["Si", 0.0, 0.6667, 0.4985], ["Si", 0.0, 0.1667, 0.4985], ["C", 0.1667, 0.6667, 0.4845], ["C", 0.3333, 0.0, 0.4845], ["C", 0.1667, 0.1667, 0.4845], ["C", 0.3333, 0.5, 0.4845], ["C", 0.5, 0.8333, 0.4845], ["C", 0.5, 0.3333, 0.4845], ["C", 0.6667, 0.6667, 0.4845], ["C", 0.8333, 0.0, 0.4845], ["C", 0.6667, 0.1667, 0.4845], ["C", 0.8333, 0.5, 0.4845], ["C", 0.0, 0.8333, 0.4845], ["C", 0.0, 0.3333, 0.4845], ["Si", 0.1667, 0.6667, 0.4424], ["Si", 0.3333, 0.0, 0.4424], ["Si", 0.1667, 0.1667, 0.4424], ["Si", 0.3333, 0.5, 0.4424], ["Si", 0.5, 0.8333, 0.4424], ["Si", 0.5, 0.3333, 0.4424], ["Si", 0.6667, 0.6667, 0.4424], ["Si", 0.8333, 0.0, 0.4424], ["Si", 0.6667, 0.1667, 0.4424], ["Si", 0.8333, 0.5, 0.4424], ["Si", 0.0, 0.8333, 0.4424], ["Si", 0.0, 0.3333, 0.4424], ["C", 1.0, 0.5, 0.4285], ["C", 0.1667, 0.8333, 0.4285], ["C", 0.0, 0.0, 0.4285], ["C", 0.1667, 0.3333, 0.4285], ["C", 0.3333, 0.6667, 0.4285], ["C", 0.3333, 0.1667, 0.4285], ["C", 0.5, 0.5, 0.4285], ["C", 0.6667, 0.8333, 0.4285], ["C", 0.5, 1.0, 0.4285], ["C", 0.6667, 0.3333, 0.4285], ["C", 0.8333, 0.6667, 0.4285], ["C", 0.8333, 0.1667, 0.4285], ["Si", 1.0, 0.5, 0.3863], ["Si", 0.1667, 0.8333, 0.3863], ["Si", 0.0, 0.0, 0.3863], ["Si", 0.1667, 0.3333, 0.3863], ["Si", 0.3333, 0.6667, 0.3863], ["Si", 0.3333, 0.1667, 0.3863], ["Si", 0.5, 0.5, 0.3863], ["Si", 0.6667, 0.8333, 0.3863], ["Si", 0.5, 1.0, 0.3863], ["Si", 0.6667, 0.3333, 0.3863], ["Si", 0.8333, 0.6667, 0.3863], ["Si", 0.8333, 0.1667, 0.3863], ["C", 0.1667, 0.6667, 0.3722], ["C", 0.3333, 0.0, 0.3722], ["C", 0.1667, 0.1667, 0.3722], ["C", 0.3333, 0.5, 0.3722], ["C", 0.5, 0.8333, 0.3722], ["C", 0.5, 0.3333, 0.3722], ["C", 0.6667, 0.6667, 0.3722], ["C", 0.8333, 0.0, 0.3722], ["C", 0.6667, 0.1667, 0.3722], ["C", 0.8333, 0.5, 0.3722], ["C", 0.0, 0.8333, 0.3722], ["C", 0.0, 0.3333, 0.3722], ["H", 0.1667, 0.6667, 0.3484], ["H", 0.3333, 0.0, 0.3484], ["H", 0.1667, 0.1667, 0.3484], ["H", 0.3333, 0.5, 0.3484], ["H", 0.5, 0.8333, 0.3484], ["H", 0.5, 0.3333, 0.3484], ["H", 0.6667, 0.6667, 0.3484], ["H", 0.8333, 0.0, 0.3484], ["H", 0.6667, 0.1667, 0.3484], ["H", 0.8333, 0.5, 0.3484], ["H", 0.0, 0.8333, 0.3484], ["H", 0.0, 0.3333, 0.3484], ["Si", 0.002, 0.5032, 0.0003], ["Si", 0.1692, 0.8381, 0.9999], ["Si", 0.005, 0.0029, 0.9998], ["Si", 0.1695, 0.3369, 0.0002], ["Si", 0.3381, 0.6681, 0.0004], ["Si", 0.3341, 0.1676, 0.0002], ["Si", 0.5043, 0.5036, 0.9995], ["Si", 0.6678, 0.836, 0.9998], ["Si", 0.5015, 0.0018, 0.0001], ["Si", 0.6685, 0.3349, 0.9996], ["Si", 0.8371, 0.6675, 0.0002], ["Si", 0.8333, 0.1671, 0.0], ["C", 0.1709, 0.6705, 0.0131], ["C", 0.3349, 0.0018, 0.014], ["C", 0.1691, 0.1695, 0.0143], ["C", 0.3369, 0.5017, 0.0139], ["C", 0.5019, 0.8351, 0.0144], ["C", 0.5009, 0.3352, 0.0132], ["C", 0.6704, 0.6697, 0.0134], ["C", 0.836, 0.001, 0.0134], ["C", 0.6684, 0.1686, 0.0139], ["C", 0.8352, 0.5011, 0.0144], ["C", 0.0021, 0.8352, 0.0139], ["C", 0.0007, 0.3354, 0.0135], ["Si", 0.1677, 0.6677, 0.0558], ["Si", 0.3333, 1.0, 0.056], ["Si", 0.1671, 0.1671, 0.0561], ["Si", 0.3342, 0.5, 0.056], ["Si", 0.5003, 0.8335, 0.0561], ["Si", 0.4997, 0.3336, 0.0557], ["Si", 0.6673, 0.6672, 0.0558], ["Si", 0.8337, 0.9998, 0.0558], ["Si", 0.6671, 0.1671, 0.0559], ["Si", 0.8335, 0.4998, 0.0561], ["Si", 0.0002, 0.8337, 0.056], ["Si", 0.9995, 0.3335, 0.0559], ["C", 0.1667, 0.5, 0.07], ["C", 0.3333, 0.8333, 0.07], ["C", 0.1667, 1.0, 0.07], ["C", 0.3333, 0.3333, 0.07], ["C", 0.5, 0.6667, 0.07], ["C", 0.5, 0.1667, 0.07], ["C", 0.6667, 0.5, 0.07], ["C", 0.8333, 0.8333, 0.07], ["C", 0.6667, 1.0, 0.07], ["C", 0.8333, 0.3333, 0.07], ["C", 0.0, 0.6667, 0.07], ["C", 0.0, 0.1667, 0.07], ["Si", 0.1667, 0.5, 0.1122], ["Si", 0.3333, 0.8333, 0.1122], ["Si", 0.1667, 1.0, 0.1122], ["Si", 0.3333, 0.3333, 0.1122], ["Si", 0.5, 0.6667, 0.1122], ["Si", 0.5, 0.1667, 0.1122], ["Si", 0.6667, 0.5, 0.1122], ["Si", 0.8333, 0.8333, 0.1122], ["Si", 0.6667, 1.0, 0.1122], ["Si", 0.8333, 0.3333, 0.1122], ["Si", 0.0, 0.6667, 0.1122], ["Si", 0.0, 0.1667, 0.1122], ["C", 0.1667, 0.6667, 0.1263], ["C", 0.3333, 0.0, 0.1263], ["C", 0.1667, 0.1667, 0.1263], ["C", 0.3333, 0.5, 0.1263], ["C", 0.5, 0.8333, 0.1263], ["C", 0.5, 0.3333, 0.1263], ["C", 0.6667, 0.6667, 0.1263], ["C", 0.8333, 0.0, 0.1263], ["C", 0.6667, 0.1667, 0.1263], ["C", 0.8333, 0.5, 0.1263], ["C", 0.0, 0.8333, 0.1263], ["C", 0.0, 0.3333, 0.1263], ["Si", 0.1667, 0.6667, 0.1684], ["Si", 0.3333, 0.0, 0.1684], ["Si", 0.1667, 0.1667, 0.1684], ["Si", 0.3333, 0.5, 0.1684], ["Si", 0.5, 0.8333, 0.1684], ["Si", 0.5, 0.3333, 0.1684], ["Si", 0.6667, 0.6667, 0.1684], ["Si", 0.8333, 0.0, 0.1684], ["Si", 0.6667, 0.1667, 0.1684], ["Si", 0.8333, 0.5, 0.1684], ["Si", 0.0, 0.8333, 0.1684], ["Si", 0.0, 0.3333, 0.1684], ["C", 1.0, 0.5, 0.1823], ["C", 0.1667, 0.8333, 0.1823], ["C", 0.0, 0.0, 0.1823], ["C", 0.1667, 0.3333, 0.1823], ["C", 0.3333, 0.6667, 0.1823], ["C", 0.3333, 0.1667, 0.1823], ["C", 0.5, 0.5, 0.1823], ["C", 0.6667, 0.8333, 0.1823], ["C", 0.5, 1.0, 0.1823], ["C", 0.6667, 0.3333, 0.1823], ["C", 0.8333, 0.6667, 0.1823], ["C", 0.8333, 0.1667, 0.1823], ["Si", 1.0, 0.5, 0.2245], ["Si", 0.1667, 0.8333, 0.2245], ["Si", 0.0, 0.0, 0.2245], ["Si", 0.1667, 0.3333, 0.2245], ["Si", 0.3333, 0.6667, 0.2245], ["Si", 0.3333, 0.1667, 0.2245], ["Si", 0.5, 0.5, 0.2245], ["Si", 0.6667, 0.8333, 0.2245], ["Si", 0.5, 1.0, 0.2245], ["Si", 0.6667, 0.3333, 0.2245], ["Si", 0.8333, 0.6667, 0.2245], ["Si", 0.8333, 0.1667, 0.2245], ["C", 0.1667, 0.6667, 0.2385], ["C", 0.3333, 0.0, 0.2385], ["C", 0.1667, 0.1667, 0.2385], ["C", 0.3333, 0.5, 0.2385], ["C", 0.5, 0.8333, 0.2385], ["C", 0.5, 0.3333, 0.2385], ["C", 0.6667, 0.6667, 0.2385], ["C", 0.8333, 0.0, 0.2385], ["C", 0.6667, 0.1667, 0.2385], ["C", 0.8333, 0.5, 0.2385], ["C", 0.0, 0.8333, 0.2385], ["C", 0.0, 0.3333, 0.2385], ["H", 0.1667, 0.6667, 0.2624], ["H", 0.3333, 0.0, 0.2624], ["H", 0.1667, 0.1667, 0.2624], ["H", 0.3333, 0.5, 0.2624], ["H", 0.5, 0.8333, 0.2624], ["H", 0.5, 0.3333, 0.2624], ["H", 0.6667, 0.6667, 0.2624], ["H", 0.8333, 0.0, 0.2624], ["H", 0.6667, 0.1667, 0.2624], ["H", 0.8333, 0.5, 0.2624], ["H", 0.0, 0.8333, 0.2624], ["H", 0.0, 0.3333, 0.2624], ["O", 0.0146, 0.0147, 0.6469], ["O", 0.0627, 0.8455, 0.8109], ["O", 0.0085, 0.3048, 0.9057], ["Ta", 0.493, 0.3372, 0.6764], ["O", 0.2552, 0.4801, 0.8007], ["O", 0.8656, 0.7103, 0.8639], ["Sc", 0.1342, 0.4713, 0.8345], ["O", 0.5021, 0.8254, 0.9128], ["O", 0.0085, 0.5237, 0.8622], ["Ta", 0.1991, 0.0248, 0.9334], ["O", 0.6806, 0.269, 0.7916], ["Ta", 0.7062, 0.6752, 0.8332], ["O", 0.0171, 0.0185, 0.8599], ["O", 0.2819, 0.6321, 0.863], ["Ta", 0.5584, 0.0886, 0.8173], ["O", 0.9511, 0.4163, 0.7596], ["O", 0.8336, 0.7557, 0.7108], ["O", 0.6208, 0.9872, 0.6986], ["O", 0.6465, 0.9898, 0.8], ["Sc", 0.1845, 0.8094, 0.7863], ["O", 0.9966, 0.1661, 0.7002], ["O", 0.6638, 0.8159, 0.6476], ["O", 0.0098, 0.5247, 0.9638], ["O", 0.377, 0.5197, 0.9096], ["O", 0.8246, 0.1196, 0.7501], ["O", 0.1708, 0.681, 0.9138], ["Ta", 0.8429, 0.8422, 0.8936], ["O", 0.6672, 0.3432, 0.9637], ["Ta", 0.8324, 0.4553, 0.7851], ["O", 0.1078, 0.4744, 0.7028], ["O", 0.505, 0.0021, 0.9643], ["O", 0.3711, 0.9999, 0.801], ["O", 0.8114, 0.286, 0.704], ["O", 0.5133, 0.4913, 0.6471], ["O", 0.7695, 0.5381, 0.7586], ["O", 0.846, 0.6589, 0.9636], ["Ta", 0.7484, 0.9379, 0.7692], ["O", 0.1637, 0.3377, 0.9642], ["Sc", 0.3125, 0.9701, 0.6761], ["Sc", 0.1799, 0.5059, 0.8993], ["O", 0.8309, 0.1532, 0.9632], ["O", 0.8037, 0.1568, 0.6474], ["O", 0.006, 0.5174, 0.6474], ["O", 0.3559, 0.6618, 0.9636], ["O", 0.4789, 0.9889, 0.8553], ["O", 0.3152, 0.2965, 0.6936], ["O", 0.176, 0.8357, 0.8585], ["O", 0.5282, 0.5226, 0.8424], ["O", 0.3234, 0.1644, 0.6476], ["O", 0.9432, 0.2463, 0.8406], ["Ta", 0.0073, 0.676, 0.8435], ["O", 0.6003, 0.4998, 0.7014], ["O", 0.6538, 0.8357, 0.9628], ["O", 0.1313, 0.299, 0.7493], ["Ta", 0.498, 0.6753, 0.9364], ["O", 0.3148, 0.6452, 0.6483], ["Sc", 0.7009, 0.6869, 0.6714], ["Ta", 0.1652, 0.6208, 0.6742], ["O", 0.0577, 0.5981, 0.8059], ["O", 0.1593, 0.1521, 0.9129], ["O", 0.4975, 0.1717, 0.6933], ["O", 0.7149, 0.8175, 0.8601], ["O", 0.8322, 0.6662, 0.6467], ["O", 0.64, 0.3209, 0.6481], ["O", 0.8092, 0.5679, 0.8188], ["Ta", 0.5191, 0.1783, 0.8823], ["O", 0.1932, 0.3496, 0.8643], ["O", 0.225, 0.186, 0.8018], ["O", 0.9368, 0.9546, 0.7589], ["O", 0.5385, 0.3528, 0.9004], ["O", 0.1579, 0.316, 0.6467], ["Ta", 0.2716, 0.3466, 0.7781], ["O", 0.1758, 0.8188, 0.6467], ["O", 0.0223, 0.0149, 0.963], ["O", 0.3515, 0.188, 0.8601], ["Sc", 0.6327, 0.5964, 0.7423], ["O", 0.0121, 0.8464, 0.9153], ["Ta", 0.0072, 0.6611, 0.9365], ["Sc", 0.0142, 0.1841, 0.9411], ["O", 0.2442, 0.786, 0.6982], ["O", 0.091, 0.8011, 0.7482], ["Sc", 0.6494, 0.0212, 0.9365], ["Sc", 0.3375, 0.8226, 0.8828], ["Ta", 0.666, 0.1404, 0.6778], ["O", 0.5224, 0.5238, 0.9624], ["O", 0.1452, 0.0065, 0.6988], ["Sc", 0.1895, 0.0389, 0.8346], ["O", 0.1579, 0.8456, 0.9625], ["O", 0.3222, 0.1513, 0.9634], ["O", 0.8553, 0.5409, 0.9133], ["O", 0.6895, 0.6987, 0.9159], ["Sc", 0.6697, 0.4815, 0.936], ["Ta", 0.0032, 0.1847, 0.8722], ["Ta", 0.0052, 0.8876, 0.7281], ["O", 0.4902, 0.0108, 0.6478], ["Sc", 0.3987, 0.3883, 0.8748], ["O", 0.6302, 0.7933, 0.7444], ["Ta", 0.1302, 0.1688, 0.6744], ["Ta", 0.963, 0.2987, 0.7281], ["O", 0.6275, 0.2481, 0.8464], ["O", 0.8576, 0.0224, 0.9047], ["O", 0.6446, 0.1522, 0.9059], ["O", 0.7206, 0.7726, 0.7979], ["O", 0.4577, 0.4465, 0.7619], ["O", 0.3375, 0.0172, 0.9071]]}, "definitions": "The barrier for holes is the channel's valence edge less the insulator's, and that for electrons is the insulator's conduction edge less the channel's. By our own rule, the glass's valence edge passes over one filled level for every 20 anions, which in oxides usually puts it 0.2 to 0.7 eV under the highest, and with nitrogen can put it further. Its conduction edge passes over up to as many empty levels that are spread over fewer than ten atoms.", "run_times": ["r²SCAN and HSE06 on the channel's crystal (8 atoms): 8 s on 16 vCPUs (Intel Xeon).", "melt, quench and vibrations of the glass with PET-MAD, 6 runs (99 atoms): 2,067 to 2,148 s each on 4 vCPUs (AMD EPYC).", "r²SCAN relaxation of the glass in the DFT code, 6 runs (99 atoms): 135 to 538 s each on 16 vCPUs (AMD EPYC, Intel Xeon).", "levels of the glass in the DFT code, once with HSE06 and twice with dielectric-dependent PBE0, 6 runs (99 atoms): 218 to 419 s each on 16 vCPUs (AMD EPYC).", "melt and quench of the insulator on the channel with PET-MAD, 10 runs (273 atoms): 641 to 1,778 s each on 16 vCPUs (AMD EPYC, Intel Xeon).", "r²SCAN relaxation of the stack in the DFT code, 10 runs (369 atoms): 207 to 399 s each on 16 vCPUs (AMD EPYC, Intel Xeon)."]}